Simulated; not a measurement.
{"formula": "C9H12Br2CuN4O3", "space_group": "P-1", "property": "electric field gradients and quadrupole couplings", "method": {"name": "r²SCAN+rVV10", "program": "dft", "known_error": "In our tests on 74 crystals, none a known magnet or with a U, 83 quadrupole couplings lay typically 10% from the measured ones, but small ones can be far off, and in four salts with nearly degenerate d orbitals Fe's Mössbauer splittings were mostly 1.6 to 3 times too large."}, "notes": ["The gradients are for atoms at rest. Vzz is the tensor's principal value of largest size. A coupling is the size of eQVzz/h, for the isotope's tabulated quadrupole moment Q (Stone, IAEA, INDC(NDS)-0833, 2021). A site's number counts its element's sites in the structure's order.", "The gradients are those of the magnetic state, whose order, uneven filling of the orbitals or slight distortion can give a site a gradient or an asymmetry that the structure's symmetry forbids. Where it makes a site's atoms differ, the largest is given. An NQR line leaves out the hyperfine field of that order, which would split it.", "Our tests had no ²H, and no ¹⁴N in a molecule. Where water or a CH₃, NH₃ or NH₄ group turns, a measured coupling is an average, and can be far smaller.", "The remaining notes are on the crystal's structure and ground state.", "r²SCAN binds monovalent Cu in oxides too weakly against divalent Cu and the metal, by about 0.1 eV for each Cu atom in our test against measurement. So it makes Cu₂O unstable against CuO and Cu, though the real one is stable. r²SCAN binds monovalent Cu in halides too weakly against divalent Cu and the metal, by 0.3 to 0.5 eV for each Cu atom in our tests against measurement. So it makes the real CuCl, CuBr and CuI unstable, and halides with less Cu too stable.", "Without a U, the gap in r²SCAN+rVV10 of a compound with moments on an open d shell can be several times too narrow.", "r²SCAN+rVV10 can choose the wrong magnetic order, or give one to a crystal that really has none."], "caution": "Some of these results are doubtful; see the notes after them.", "values": {"sites": {"Cu": {"Vzz_1e21_V_per_m2": -12.4, "asymmetry": 0.86, "Vzz_axis": "at 87° to its shortest bond (to O)", "isotope": "63Cu", "quadrupole_coupling_size_MHz": 65.8, "highest_NQR_line_MHz": 36.8}, "C1": {"Vzz_1e21_V_per_m2": -2.24, "asymmetry": 0.97}, "C2": {"Vzz_1e21_V_per_m2": -2.66, "asymmetry": 0.83}, "C3": {"Vzz_1e21_V_per_m2": 2.29, "asymmetry": 0.48}, "C4": {"Vzz_1e21_V_per_m2": 1.67, "asymmetry": 0.57}, "C5": {"Vzz_1e21_V_per_m2": 2.18, "asymmetry": 0.82}, "C6": {"Vzz_1e21_V_per_m2": 1.36, "asymmetry": 0.3}, "C7": {"Vzz_1e21_V_per_m2": -2.89, "asymmetry": 0.28}, "C8": {"Vzz_1e21_V_per_m2": 2.48, "asymmetry": 0.29}, "C9": {"Vzz_1e21_V_per_m2": 4.32, "asymmetry": 0.48}, "O1": {"Vzz_1e21_V_per_m2": 12.3, "asymmetry": 0.53, "isotope": "17O", "quadrupole_coupling_size_MHz": 7.6, "highest_NQR_line_MHz": 2.17}, "O2": {"Vzz_1e21_V_per_m2": 11.6, "asymmetry": 0.54, "isotope": "17O", "quadrupole_coupling_size_MHz": 7.19, "highest_NQR_line_MHz": 2.05}, "O3": {"Vzz_1e21_V_per_m2": -16.1, "asymmetry": 0.94, "isotope": "17O", "quadrupole_coupling_size_MHz": 9.98, "highest_NQR_line_MHz": 2.67}, "N1": {"Vzz_1e21_V_per_m2": -7.3, "asymmetry": 0.83, "isotope": "14N", "quadrupole_coupling_size_MHz": 3.61, "highest_NQR_line_MHz": 3.46}, "N2": {"Vzz_1e21_V_per_m2": -9.53, "asymmetry": 0.75, "isotope": "14N", "quadrupole_coupling_size_MHz": 4.71, "highest_NQR_line_MHz": 4.42}, "N3": {"Vzz_1e21_V_per_m2": -7.68, "asymmetry": 0.33, "isotope": "14N", "quadrupole_coupling_size_MHz": 3.8, "highest_NQR_line_MHz": 3.17}, "N4": {"Vzz_1e21_V_per_m2": 1.84, "asymmetry": 0.1, "isotope": "14N", "quadrupole_coupling_size_MHz": 0.91, "highest_NQR_line_MHz": 0.704}, "H1": {"Vzz_1e21_V_per_m2": 3.32, "asymmetry": 0.16, "isotope": "2H", "quadrupole_coupling_size_MHz": 0.23, "highest_NQR_line_MHz": 0.182}, "H2": {"Vzz_1e21_V_per_m2": 2.53, "asymmetry": 0.17, "isotope": "2H", "quadrupole_coupling_size_MHz": 0.175, "highest_NQR_line_MHz": 0.139}, "H3": {"Vzz_1e21_V_per_m2": 2.25, "asymmetry": 0.29, "isotope": "2H", "quadrupole_coupling_size_MHz": 0.155, "highest_NQR_line_MHz": 0.128}, "H4": {"Vzz_1e21_V_per_m2": 2.74, "asymmetry": 0.05, "isotope": "2H", "quadrupole_coupling_size_MHz": 0.19, "highest_NQR_line_MHz": 0.145}, "H5": {"Vzz_1e21_V_per_m2": 3.34, "asymmetry": 0.17, "isotope": "2H", "quadrupole_coupling_size_MHz": 0.231, "highest_NQR_line_MHz": 0.183}, "H6": {"Vzz_1e21_V_per_m2": 2.8, "asymmetry": 0.04, "isotope": "2H", "quadrupole_coupling_size_MHz": 0.193, "highest_NQR_line_MHz": 0.147}, "H7": {"Vzz_1e21_V_per_m2": 2.71, "asymmetry": 0.04, "isotope": "2H", "quadrupole_coupling_size_MHz": 0.187, "highest_NQR_line_MHz": 0.143}, "H8": {"Vzz_1e21_V_per_m2": 2.7, "asymmetry": 0.12, "isotope": "2H", "quadrupole_coupling_size_MHz": 0.187, "highest_NQR_line_MHz": 0.146}, "H9": {"Vzz_1e21_V_per_m2": 2.7, "asymmetry": 0.11, "isotope": "2H", "quadrupole_coupling_size_MHz": 0.186, "highest_NQR_line_MHz": 0.145}, "H10": {"Vzz_1e21_V_per_m2": 2.62, "asymmetry": 0.09, "isotope": "2H", "quadrupole_coupling_size_MHz": 0.181, "highest_NQR_line_MHz": 0.14}, "H11": {"Vzz_1e21_V_per_m2": 3.6, "asymmetry": 0.14, "isotope": "2H", "quadrupole_coupling_size_MHz": 0.249, "highest_NQR_line_MHz": 0.195}, "H12": {"Vzz_1e21_V_per_m2": 2.57, "asymmetry": 0.05, "isotope": "2H", "quadrupole_coupling_size_MHz": 0.177, "highest_NQR_line_MHz": 0.135}, "Br1": {"Vzz_1e21_V_per_m2": -8.42, "asymmetry": 0.78, "isotope": "79Br", "quadrupole_coupling_size_MHz": 62.8, "highest_NQR_line_MHz": 34.4}, "Br2": {"Vzz_1e21_V_per_m2": 20.1, "asymmetry": 0.49, "isotope": "79Br", "quadrupole_coupling_size_MHz": 150, "highest_NQR_line_MHz": 77.8}}}, "structure": {"cell": {"a": 7.5, "b": 8.684, "c": 10.546, "alpha": 95.03, "beta": 97.17, "gamma": 108.29}, "sites": [["Cu", "2i", 0.228, 0.2323, 0.1845], ["C", "2i", 0.0219, 0.9603, 0.3028], ["C", "2i", 0.0284, 0.8578, 0.4007], ["C", "2i", 0.0957, 0.3409, 0.9705], ["C", "2i", 0.1559, 0.0705, 0.7791], ["C", "2i", 0.1746, 0.9786, 0.8841], ["C", "2i", 0.2089, 0.875, 0.4845], ["C", "2i", 0.3012, 0.2888, 0.6602], ["C", "2i", 0.3174, 0.1989, 0.7593], ["C", "2i", 0.4932, 0.754, 0.1552], ["O", "2i", 0.1811, 0.0707, 0.2969], ["O", "2i", 0.252, 0.3676, 0.043], ["O", "2i", 0.3774, 0.8499, 0.1921], ["N", "2i", 0.0344, 0.86, 0.9088], ["N", "2i", 0.0622, 0.7796, 0.0097], ["N", "2i", 0.0784, 0.426, 0.874], ["N", "2i", 0.1312, 0.2573, 0.5853], ["H", "2i", 0.0457, 0.5899, 0.1853], ["H", "2i", 0.1273, 0.3277, 0.5108], ["H", "2i", 0.1906, 0.816, 0.0739], ["H", "2i", 0.1855, 0.8003, 0.5624], ["H", "2i", 0.1959, 0.5147, 0.8579], ["H", "2i", 0.284, 1.0033, 0.5227], ["H", "2i", 0.3019, 0.8357, 0.4264], ["H", "2i", 0.3118, 0.011, 0.9461], ["H", "2i", 0.4189, 0.3869, 0.6381], ["H", "2i", 0.4125, 0.6283, 0.1638], ["H", "2i", 0.4502, 0.9669, 0.209], ["H", "2i", 0.4903, 0.2408, 0.946], ["Br", "2i", 0.1924, 0.4668, 0.3485], ["Br", "2i", 0.4366, 0.7465, 0.789]], "relaxed_in": "r²SCAN+rVV10", "starting_structure": "a measured one from the Crystallography Open Database"}, "ground_state": {"method": "r²SCAN+rVV10", "program": "dft", "energy_above_hull_meV_per_atom": 213, "magnetic_order": "antiferromagnetic", "kind_of_order_is_decided_in_this_method": false}, "notes_on_the_results": {"notes": ["By Löwdin's projections, Cu's d orbitals hold 9.32 electrons, and dxy + dx²−y² − (dxz + dyz)/2 − dz² is −0.53, with z along the axis of Vzz. These counts move charge from anions to cations, so they compare only between sites with like neighbours, and to about 0.03 electron. A positive imbalance makes Vzz more positive, but uneven p orbitals, which aren't counted, often outweigh it.", "Where the asymmetry is near 1, Vzz's sign and axis say little.", "The remaining notes are on the crystal's structure and ground state.", "The magnetic order is undecided, since the lowest states are too close to rank with confidence."]}, "run_times": {"this_property": ["r²SCAN+rVV10 single point with electric field gradients (62 atoms, 60 k-points, spin-polarised): 6.7 min on 16 vCPUs (Intel Xeon).", "r²SCAN+rVV10 single point (62 atoms, 60 k-points, spin-polarised): 7.2 min on 16 vCPUs (Intel Xeon).", "Together these used 3.7 vCPU-hours."]}}